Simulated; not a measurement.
{"formula": "Cu2WO5", "space_group": "C2/m", "property": "phonon spectrum", "method": {"name": "harmonic phonons by finite displacements in r²SCAN", "program": "The DFT code for the forces and phonopy 4.13 for the interpolation, with our own scripts for the force constants and sums", "known_error": "In our tests of r²SCAN on magnetic insulators, mostly with a U, the highest optical frequency at Γ, without any longitudinal shift, was typically 1% from the measured one and at worst 35% (17 crystals), and the entropy, which lacks the spins' part, up to 22% too low (4)."}, "notes": ["The force constants are from frozen waves at 6 distinct wavevectors, on a superlattice that is at least 11 Å across.", "Its magnetic state has less symmetry than its space group, as has any distortion that comes with it, which can split modes, and where it makes two kinds of one named point, the softer is listed.", "The LO–TO splitting is from Born charges and ε∞ found by perturbation theory with PBEsol+U, on the crystal as relaxed in PBEsol+U, with a U of 7 eV on Cu and 6.2 eV on W, so the longitudinal modes and the highest frequency are less sure than the rest.", "The optical frequencies at Γ are without the shift of the longitudinal modes.", "The sums over the modes are given whether or not the crystal survives to each temperature, and leave out anharmonicity, thermal expansion and the spins' part.", "An instability between the calculated wavevectors could be missed, as could a weak one to a uniform strain.", "The Debye temperature is that of a Debye spectrum with the same mean frequency, and can lie far from the usual one, which rests on the sound waves.", "Wavevectors q are in the reciprocal axes of the conventional cell.", "The values leave out spin–orbit coupling.", "The remaining notes are on the crystal's structure and ground state.", "r²SCAN can choose the wrong magnetic order, or give one to a crystal that really has none."], "caution": "Some of these results are doubtful; see the notes after them.", "structure": {"cell": {"a": 9.529, "b": 6.509, "c": 8.098, "beta": 121.18}, "sites": [["Cu", "4e", 0.25, 0.25, 0], ["Cu", "4i", 0.0577, 0, 0.198], ["W", "4i", 0.409, 0, 0.6897], ["O", "4i", 0.1545, 0, 0.0339], ["O", "4i", 0.2571, 0, 0.4402], ["O", "4i", 0.3198, 0, 0.8323], ["O", "8j", 0.0364, 0.275, 0.7511]], "relaxed_in": "r²SCAN", "starting_structure": "a calculated one from the Open Quantum Materials Database"}, "values": {"has_imaginary_modes": false, "highest_frequency_cm-1": 1002, "optical_frequencies_at_gamma_cm-1": [51, 66, 73, 92, 100, 103, 110, 114, 141, 145, 151, 162, 176, 190, 205, 207, 221, 230, 234, 256, 282, 291, 318, 327, 334, 341, 344, 347, 365, 381, 408, 449, 458, 475, 499, 528, 538, 773, 773, 797, 814, 885, 888, 963, 969], "highest_longitudinal_frequency_at_gamma_cm-1": 1002, "frequencies_at_zone_boundary_cm-1": {"q = (1, 0, 0)": [20, 36, 68, 73, 82, 88, 98, 110, 114, 121, 134, 139, 146, 148, 161, 173, 182, 214, 227, 228, 229, 232, 248, 295, 300, 313, 315, 317, 327, 351, 353, 357, 373, 416, 454, 458, 484, 486, 524, 556, 772, 777, 839, 841, 884, 886, 962, 968], "q = (0, 0, 1/2)": [26, 38, 53, 66, 68, 80, 87, 96, 102, 104, 118, 134, 143, 147, 164, 174, 180, 191, 206, 211, 244, 252, 280, 282, 290, 298, 313, 336, 340, 345, 356, 374, 391, 408, 448, 458, 474, 499, 539, 543, 772, 774, 807, 809, 883, 932, 965, 996], "q = (1/2, 1/2, 0)": [48, 50, 62, 65, 78, 78, 92, 100, 106, 127, 131, 138, 150, 153, 173, 175, 201, 205, 213, 219, 223, 226, 272, 279, 292, 314, 322, 325, 327, 342, 355, 365, 397, 397, 465, 465, 480, 487, 527, 544, 779, 787, 811, 847, 880, 892, 964, 969], "q = (1, 0, 1/2)": [51, 65, 65, 78, 83, 92, 101, 106, 110, 119, 125, 129, 147, 151, 169, 178, 185, 210, 214, 219, 240, 244, 260, 286, 292, 297, 317, 319, 321, 324, 352, 384, 394, 402, 453, 456, 483, 486, 521, 563, 774, 775, 834, 846, 881, 884, 962, 969], "q = (1/2, 1/2, 1/2)": [54, 58, 65, 66, 79, 87, 87, 95, 104, 113, 129, 135, 151, 155, 174, 184, 192, 194, 206, 214, 227, 246, 266, 283, 292, 300, 320, 327, 344, 346, 361, 363, 393, 394, 465, 465, 482, 487, 521, 544, 779, 787, 821, 826, 886, 898, 964, 965]}, "dispersion_cm-1": {"(ζ, 0, 0)": {"ζ = 0": [0, 0, 0, 51, 66, 73, 97, 100, 103, 110, 115, 141, 145, 153, 162, 176, 190, 205, 207, 222, 230, 236, 256, 285, 292, 318, 327, 334, 341, 344, 347, 365, 381, 421, 449, 458, 491, 499, 538, 538, 773, 773, 797, 844, 888, 906, 963, 989], "ζ = 1/2*": [34, 49, 61, 69, 76, 91, 94, 95, 113, 117, 118, 132, 141, 156, 166, 174, 186, 193, 206, 217, 243, 253, 266, 280, 297, 301, 316, 327, 328, 330, 351, 381, 393, 406, 450, 460, 481, 493, 531, 550, 771, 777, 817, 844, 882, 901, 961, 980], "ζ = 1": [20, 36, 68, 73, 82, 88, 98, 110, 114, 121, 134, 139, 146, 148, 161, 173, 182, 214, 227, 228, 229, 232, 248, 295, 300, 313, 315, 317, 327, 351, 353, 357, 373, 416, 454, 458, 484, 486, 524, 556, 772, 777, 839, 841, 884, 886, 962, 968]}, "(0, ζ, 0)": {"ζ = 0": [0, 0, 0, 51, 73, 74, 92, 100, 103, 110, 114, 145, 150, 151, 162, 176, 190, 205, 220, 221, 234, 235, 256, 282, 291, 318, 327, 341, 344, 347, 353, 365, 382, 408, 449, 458, 475, 528, 530, 539, 773, 797, 814, 842, 885, 888, 963, 969], "ζ = 1/2*": [11, 63, 64, 71, 74, 90, 97, 102, 106, 117, 127, 134, 146, 148, 182, 183, 190, 196, 201, 221, 228, 244, 267, 284, 288, 320, 321, 323, 332, 349, 354, 373, 387, 397, 463, 469, 470, 498, 523, 543, 778, 787, 828, 837, 886, 886, 964, 964], "ζ = 1": [20, 36, 68, 73, 82, 88, 98, 110, 114, 121, 134, 139, 146, 148, 161, 173, 182, 214, 227, 228, 229, 232, 248, 295, 300, 313, 315, 317, 327, 351, 353, 357, 373, 416, 454, 458, 484, 486, 524, 556, 772, 777, 839, 841, 884, 886, 962, 968]}, "(0, 0, ζ)": {"ζ = 0": [0, 0, 0, 51, 66, 73, 92, 100, 103, 110, 120, 141, 145, 152, 162, 176, 190, 205, 207, 222, 230, 236, 256, 282, 291, 318, 327, 334, 342, 347, 349, 365, 381, 415, 449, 458, 475, 499, 538, 545, 773, 773, 797, 816, 888, 940, 963, 1001], "ζ = 1/4*": [18, 25, 50, 65, 69, 73, 90, 93, 98, 106, 114, 128, 142, 163, 167, 182, 184, 195, 207, 212, 232, 240, 270, 284, 290, 315, 316, 333, 341, 348, 352, 368, 387, 412, 448, 458, 475, 499, 539, 544, 772, 774, 801, 814, 885, 936, 964, 999], "ζ = 1/2": [26, 38, 53, 66, 68, 80, 87, 96, 102, 104, 118, 134, 143, 147, 164, 174, 180, 191, 206, 211, 244, 252, 280, 282, 290, 298, 313, 336, 340, 345, 356, 374, 391, 408, 448, 458, 474, 499, 539, 543, 772, 774, 807, 809, 883, 932, 965, 996]}}, "density_of_states": {"bin_width_cm-1": 100, "percent_of_modes": [16, 21, 16, 17, 10, 5, 0, 4, 7, 5, 0]}, "mean_frequency_cm-1": 351, "mean_frequency_by_element_cm-1": {"Cu": 190, "W": 193, "O": 448}, "debye_temperature_of_the_mean_frequency_K": 674, "widest_gap_cm-1": 208, "branch_groups": [{"branches": 34, "range_cm-1": [0, 421], "kinetic_energy_percent": {"O": 51, "Cu": 34, "W": 16}}, {"branches": 6, "range_cm-1": [448, 563], "kinetic_energy_percent": {"O": 90}}, {"branches": 4, "range_cm-1": [771, 860], "kinetic_energy_percent": {"O": 89, "W": 10}}, {"branches": 2, "range_cm-1": [878, 945], "kinetic_energy_percent": {"O": 90}}, {"branches": 2, "range_cm-1": [961, 1002], "kinetic_energy_percent": {"O": 98}}], "zero_point_energy_meV_per_atom": 65.4, "vibrational_free_energy_meV_per_atom": {"50 K": 65, "100 K": 62, "200 K": 50, "298 K": 30, "600 K": -69, "1000 K": -254}, "vibrational_entropy_J_per_K_mol_atoms": {"50 K": 2.6, "100 K": 7.4, "200 K": 16.3, "298 K": 23.3, "600 K": 38.2, "1000 K": 50.3}, "isochoric_heat_capacity_J_per_K_mol_atoms": {"50 K": 4.5, "100 K": 9.7, "200 K": 15.9, "298 K": 19.2, "600 K": 22.9, "1000 K": 24.2}, "isochoric_specific_heat_at_298_K_J_per_g_K": 0.392, "mean_on_site_force_constant_N_per_m": {"Cu": 180, "W": 1018, "O": 258}, "rms_displacement_along_one_axis_at_298_K_Å": null, "rms_displacement_along_one_axis_at_0_K_Å": null, "rms_displacement_by_axis_at_298_K_Å": null}, "ground_state": {"method": "r²SCAN", "program": "dft", "energy_above_hull_meV_per_atom": 69, "magnetic_order": "antiferromagnetic"}, "notes_on_the_results": {"notes": ["No mode is imaginary at the wavevectors that were calculated. Between them the interpolation dips to 10i cm⁻¹ in a few modes, which is probably its own error. Calculated directly at q = (0, 1/3, 0), where it gave 9i, the lowest mode is 13 cm⁻¹.", "The zone's boundary is listed only where a wave doubles the cell. The softest mode there has 63% of its kinetic energy on Cu, 22% on W and 16% on O, and moves the atoms mostly along b. Cu moves furthest.", "The displacements are unsettled and may be far off, and the sums at 50 to 200 K are less sure than the rest, since they rest on the longest waves, which the interpolation makes too soft.", "The forces are those of its calculated antiferromagnetic order at 0 K.", "The dispersion's lines are in the reciprocal axes of the conventional cell, and run from Γ up to the wave that doubles the primitive cell. A point with * is interpolated, which is least sure for the lowest branches, and can make a real mode imaginary. At ζ = 0 the longitudinal modes have their shift for that direction. Here the interpolation may well make the lowest modes too soft.", "The remaining notes are on the crystal's structure and ground state.", "In its magnetic order, a distortion shifts atoms by up to 0.02 Å, which is averaged out in the structure that is given.", "Without a U, the gap in r²SCAN of a compound with moments on an open d shell can be several times too narrow."]}, "run_times": {"this_property": ["r²SCAN single point, 242 runs (spin-polarised): from 30 s (32 atoms, 64 k-points) to 6.6 min (96 atoms, 20 k-points) on 16 vCPUs (AMD EPYC), summing to 5.8 h.", "PBEsol+U single point, 2 runs (32 atoms, 24 k-points, spin-polarised): 41 to 47 s each on 4 vCPUs (AMD EPYC).", "PBEsol+U single point (32 atoms, 90 k-points, spin-polarised): 37 s on 16 vCPUs (AMD EPYC).", "PBEsol+U search for the lowest filling of the orbitals (32 atoms, 8 k-points, spin-polarised, light settings): 80 s on 4 vCPUs (AMD EPYC).", "PBEsol+U relaxation (32 atoms, 24 k-points, spin-polarised, 6 steps): 43 s on 16 vCPUs (AMD EPYC).", "PBEsol+U single point with band energies, 3 runs (32 atoms, 90 k-points, spin-polarised): from 41 s (bands at 20 k-points) to 82 s (bands at 73 k-points) on 16 vCPUs (AMD EPYC), summing to 2.9 min.", "PBEsol+U DFPT permittivity and Born charges with their ground state (32 atoms, 36 k-points, 96-point k-mesh for the field's response in a reduced basis, spin-polarised): 12 min on 16 vCPUs (AMD EPYC).", "phonopy, phonon spectrum and thermal properties from given force constants (16 atoms): 21 s on 4 vCPUs (Intel Xeon).", "phonopy, phonon density of states from given force constants (16 atoms): 4 s on 4 vCPUs (AMD EPYC).", "phonopy, phonon dispersion from given force constants (16 atoms): 2 s on 4 vCPUs (AMD EPYC).", "Together these used 97 vCPU-hours."]}}